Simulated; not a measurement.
{"formula": "C3H3MnNaO6", "space_group": "P2_13", "property": "electronic permittivity and Born charges", "method": {"name": "HSE06 perturbation theory, with the ions held, on the structure from r²SCAN+U+rVV10 (U = 1.7 eV on Mn), in its magnetic order and averaged over that order's domains", "program": "dft", "known_error": "In our tests of HSE06 on 15 magnetic insulators, beside four in which it gave no value or didn't finish, the electronic permittivity was typically 6% from the measured one, and no crystal's mean error was much over 10%, except in two compounds of Eu, whose values were 20 and 51% too high, but no tested crystal was molecular or hydrogen-bonded."}, "notes": ["The indices and the reflectance, at normal incidence, hold well below the gap and above the vibrations, and the polarisability is by Clausius and Mossotti's relation.", "Tensors have x along a and y in the plane of a and b, and a Born tensor is that of the atom at its site's listed position, with a row for each direction of the field. An element's sites are numbered in the structure's order.", "The structure's stability wasn't tested in HSE06.", "The remaining notes are on the crystal's structure and ground state.", "In our tests on oxides of divalent Mn or Ni, the gap in r²SCAN with a U was mostly too narrow, by up to 1.8 eV.", "r²SCAN+U+rVV10 can choose the wrong magnetic order, or give one to a crystal that really has none."], "caution": "The crystal's structure or ground state is in some doubt; see the notes after the results.", "values": {"electronic_permittivity": 2.11, "refractive_index": 1.45, "principal_refractive_indices": [1.452, 1.452, 1.452], "birefringence": 0.0, "reflectance_below_the_gap": 0.034, "electronic_polarisability_Å3_per_formula_unit": 12.0, "electronic_permittivity_tensor": [[2.11, 0, 0], [0, 2.11, 0], [0, 0, 2.11]], "born_charges_e": [{"site": "Na", "mean": 1.11, "tensor": [[1.11, 0, -0.08], [-0.08, 1.11, 0], [0, -0.08, 1.11]]}, {"site": "Mn", "mean": 2.43, "tensor": [[2.43, 0.16, -0.14], [-0.14, 2.43, 0.16], [0.16, -0.14, 2.43]]}, {"site": "H", "mean": -0.03, "tensor": [[-0.22, -0.12, 0.03], [-0.11, 0.07, -0.01], [0.04, -0.02, 0.06]]}, {"site": "C", "mean": 1.58, "tensor": [[0.74, -0.95, 0.18], [-0.94, 2.87, 0.47], [0.38, -0.06, 1.14]]}, {"site": "O1", "mean": -1.34, "tensor": [[-0.75, 0.54, 0.17], [0.33, -2.3, -0.74], [-0.04, -0.03, -0.97]]}, {"site": "O2", "mean": -1.39, "tensor": [[-0.99, -0.59, -0.37], [-0.83, -2.02, -0.6], [-0.3, -0.26, -1.17]]}]}, "structure": {"cell": {"a": 9.063}, "sites": [["Na", "4a", 0.0603, 0.0603, 0.0603], ["Mn", "4a", 0.6236, 0.6236, 0.6236], ["H", "12b", -0.0031, 0.9346, 0.7125], ["C", "12b", 0.0203, 0.2096, 0.3896], ["O", "12b", 0.0403, 0.0947, 0.3155], ["O", "12b", 0.0472, 0.8228, 0.1535]], "relaxed_in": "r²SCAN+U+rVV10 (U = 1.7 eV on Mn)", "starting_structure": "a measured one from the Crystallography Open Database"}, "ground_state": {"method": "r²SCAN+U+rVV10", "program": "dft", "energy_above_hull_meV_per_atom": 138, "magnetic_order": "antiferromagnetic", "kind_of_order_is_decided_in_this_method": false}, "notes_on_the_results": {"notes": ["The remaining notes are on the crystal's structure and ground state.", "Its volume ends 7% smaller than in the measured structure from which it began.", "The magnetic order is undecided, since the lowest states are too close to rank with confidence.", "The gap depends on the order: in r²SCAN+U+rVV10 and on the same k-points, another state, with a net moment of 5.0 μB per formula unit, has a gap that is 0.09 eV narrower."]}, "run_times": {"this_property": ["HSE06 single point (56 atoms, 4 k-points, spin-polarised): 79 s on 16 vCPUs (Intel Xeon).", "HSE06 DFPT permittivity and Born charges with their ground state (56 atoms, 4 k-points, further k-points of its own for the field's response, spin-polarised): 28 min on 32 vCPUs (Intel Xeon).", "Together these used 15 vCPU-hours."]}}